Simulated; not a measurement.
{"formula": "NiIr2O6", "space_group": "P321", "property": "relaxed structure and formation energy", "method": {"name": "r²SCAN+U (U = 2.4 eV on Ni)", "program": "Our DFT code, and our DFT code for spin–orbit coupling, in r²SCAN's locally collinear form", "known_error": "On oxides and halides with a U in our tests, it missed measured formation enthalpies by 0.03 eV per atom and volumes by 1% on average. Its competing phases and elements may have used any of our builds. Put on one zero, their energies agreed within 0.13 meV per atom in nine of ten, but about one magnetic run in fifty ended in another state."}, "notes": ["A learned potential took the relaxation's first steps, and DFT finished it. No distortion of lower symmetry was looked for, except any that an order of spins or orbitals brings, so the crystal may be unstable against one.", "The values with spin–orbit coupling rest on a further run, with no atom moved and the spins started along c. All the others leave it out. In our tests on six compounds, our DFT code and VASP differed by 0.01 eV per atom on average in the coupling's effect on the formation energy.", "The hull is built from a list of measured and predicted phases of these elements, in the same method. Most of those were relaxed by a learned potential and then loosely by DFT, which in a few left the potential's cell as it was.", "The energies of the metals with a U, and of O₂, F₂ and Cl₂, each have a shift that is fitted to measured formation enthalpies.", "The states at the Fermi level are averaged over about 0.1 eV.", "A label such as Ni1 counts that element's sites, in the structure's order.", "The formation energy is relative to Ni's fitted energy, fcc Ir and O₂'s fitted energy.", "The magnetic orders were compared without spin–orbit coupling, which is strong on Ir, and can change which is lowest.", "r²SCAN+U can choose the wrong magnetic order, or give one to a crystal that really has none."], "caution": "Some of these results are doubtful; see the notes after them.", "values": {"formation_energy_eV_per_atom": -0.976, "energy_above_hull_meV_per_atom": 77, "band_gap_eV": 0.0, "states_at_fermi_level_per_eV_per_atom": 0.45, "unenhanced_sommerfeld_coefficient_mJ_per_K2_per_mol_of_atoms": 1.06, "density_g_per_cm3": 9.86, "volume_Å3_per_atom": 10.09, "magnetic_order": "ferrimagnetic", "kind_of_order_is_decided_in_this_method": true, "net_moment_μB_per_formula_unit": 1.73, "formation_energy_with_spin_orbit_eV_per_atom": -1.0, "band_gap_with_spin_orbit_eV": 0.0, "states_at_fermi_level_with_spin_orbit_per_eV_per_atom": 0.6, "dimensions_of_bonding": 3, "is_polar": false, "nearest_neighbours_Å": {"Ir–O": 1.95, "Ni–O": 1.95}, "neighbours": {"Ni1 and Ni2": "6 O at 1.95 to 1.97 Å [NiO₆ octahedron, angles 83 to 95°]", "Ir1 and Ir2": "6 O at 1.95 to 1.98 Å [IrO₆ octahedron, angles 81 to 97°]", "O1, O2 and O3": "1 Ni at 1.95 to 1.97 Å and 2 Ir at 1.95 to 1.98 Å"}, "shortest_distances_of_other_pairs_Å": {"Ni–Ir": 2.92, "Ir–Ir": 3.57}, "lowest_mixture_of_other_formulas": [{"formula": "NiIrO4", "space_group": "Cmmm", "share_of_atoms": 0.667, "formation_energy_eV_per_atom": -1.003, "structure_is_from": "OQMD"}, {"formula": "IrO2", "space_group": "P4_2/mnm", "share_of_atoms": 0.333, "formation_energy_eV_per_atom": -1.048, "structure_is_from": "the Materials Project"}], "energy_above_that_mixture_meV_per_atom": 41}, "structure": {"cell": {"a": 8.576, "c": 4.277}, "sites": [["Ni", "1a", 0, 0, 0], ["Ni", "2d", "1/3", "2/3", 0.4949], ["Ir", "3e", 0.3463, 0, 0], ["Ir", "3f", 0.6803, 0, 0.5], ["O", "6g", 0.1039, 0.2223, 0.2415], ["O", "6g", 0.1105, 0.5695, 0.2488], ["O", "6g", 0.2161, 0.4434, 0.741]], "relaxed_in": "r²SCAN+U (U = 2.4 eV on Ni)", "before_relaxation": {"source": "a calculated one from the Alexandria database", "space_group": "P321", "cell": {"a": 8.718, "c": 4.276}, "sites": [["Ni", "1a", 0, 0, 0], ["Ni", "2d", "1/3", "2/3", 0.4991], ["Ir", "3e", 0.3442, 0, 0], ["Ir", "3f", 0.6782, 0, 0.5], ["O", "6g", 0.1064, 0.224, 0.2408], ["O", "6g", 0.1096, 0.5654, 0.2518], ["O", "6g", 0.217, 0.4424, 0.744]]}}, "notes_on_the_results": {"notes": ["Through its 6 O, each Ni shares edges with 3 Ir, and corners with 6 Ir. Through its 6 O, Ir1 shares an edge with 1 Ni, and corners with 4 Ni and 6 Ir (Ir–O–Ir 131°). Through its 6 O, Ir2 shares edges with 2 Ni, and corners with 2 Ni and 6 Ir (Ir–O–Ir 131°).", "The crystal lies 77 meV per atom above another structure of this formula, one built by analogy with a form of NiSb₂O₆, in space group P4_2/mnm. That structure has a formation energy of −1.053 eV per atom and 10.4 Å³ per atom, and is listed with 18 atoms in its primitive cell. On its own mesh of k-points, that structure's gap is zero in r²SCAN+U (a full calculation may find another magnetic order, and a gap that differs by about 1 eV).", "The relaxed crystal is itself among the listed phases, one from Alexandria.", "Occupations of the d shells' natural orbitals, out of 1 for each spin, with U = 2.4 eV on Ni: Ni1, majority 0.99 × 3, 0.91 × 2 and minority 1.00, 0.99 × 2, 0.21 × 2; Ni2, majority 0.99 × 3, 0.93 × 2 and minority 1.00, 0.99 × 2, 0.20 × 2.", "The electrons with a U may settle in several states, and this is the lowest that a search found in this cell.", "Spin–orbit coupling's change in the states at the Fermi level is so large that it may come from a sharp peak in the density of states, and is then unreliable.", "The crystal comes out as a metal with its U, which suits insulators: a U favours moments, and an order of charges or orbitals that would open a gap can be missed.", "That build's U acts on slightly different orbitals, and its runs started from the ground state's moments, but not from its filling of the orbitals. Of the runs with and without the coupling, our DFT code warned, as it usually does for a metal with a U, that a state with another order of spins, orbitals or charges may be lower and have a gap.", "With spin–orbit coupling, Ir's spin density can point many ways within each atom, and r²SCAN has no unique form for that. The run with it takes the locally collinear form, which follows the spin's direction at each point. The gap and Ir's spin can depend strongly on that choice, and on the code. The projected form, which is our DFT code's default and takes only the spin along one axis, tends to give narrower gaps, and the multicollinear form wider ones. None is known to be the most accurate. We haven't tested this form's energies or densities of states against another code."]}, "run_times": {"relaxation_and_ground_state": ["The learned potential PET-OMat, first guess at the structure, which DFT may not use (27 atoms): 10 s on 4 vCPUs (AMD EPYC).", "Our DFT code, r²SCAN+U single point, 5 runs (27 atoms): from 33 s (128 k-points, light settings) to 1.9 min (36 k-points, spin-polarised) on 4 vCPUs, summing to 4.7 min.", "Our DFT code, r²SCAN+U single point, 28 runs (spin-polarised): from 21 s to 4.7 min (both of those: 27 atoms, 128 k-points, light settings) on 16 vCPUs, summing to 32 min.", "Our DFT code, r²SCAN+U single point (27 atoms, 360 k-points, spin-polarised): 5 s on one H100 GPU.", "Our DFT code, r²SCAN+U search for the lowest filling of the orbitals, 2 runs (27 atoms, 16 k-points, spin-polarised, light settings): 50 s to 2.1 min each on 4 vCPUs.", "Our DFT code, r²SCAN+U relaxation (27 atoms, 180 k-points, spin-polarised, 6 steps): 2.7 min on 4 vCPUs (Intel Xeon 6975P-C).", "Our DFT code, r²SCAN+U relaxation (27 atoms, 180 k-points, spin-polarised, 2 steps): 61 s on 16 vCPUs (AMD EPYC).", "Our DFT code, r²SCAN+U single point, 31 runs (27 atoms, 128 k-points, spin-polarised, light settings): 40 s to 7.7 min each on 16 vCPUs (AMD EPYC), summing to 1.7 h.", "Our DFT code, r²SCAN+U single point, 4 runs (27 atoms, 128 k-points, spin-polarised, light settings): 6.5 to 8.2 min each on 32 vCPUs (AMD EPYC), summing to 30 min.", "Our DFT code, r²SCAN+U single point with band energies, 2 runs (27 atoms, 360 k-points, spin-polarised): 54 s (bands at 13 k-points) and 97 s (bands at 138 k-points) on 16 vCPUs (AMD EPYC).", "Our DFT code, r²SCAN+U single point (27 atoms, 84 k-points, with the density of states on a finer mesh, spin-polarised): 2.9 min on 16 vCPUs (Intel Xeon).", "Our DFT code, r²SCAN+U+SOC single point (27 atoms, 84 k-points, with the density of states on a finer mesh): 14 min on 16 vCPUs (Intel Xeon).", "Together these used 58 vCPU-hours and 5 s of an H100."]}}